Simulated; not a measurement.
{"formula": "LaRuGa3", "space_group": "Pm-3m", "property": "magnetic moments under pressure", "method": {"name": "r²SCAN, from cells of slightly less and more volume with the shape and atoms relaxed, at 0 K", "program": "dft", "known_error": "In our tests of r²SCAN on three strongly magnetic metals, the net moment's fall with pressure was within 12% of the measured one in two of them, but three times too small in YFe₂, and in 29 crystals whose d ln m/d ln V was 1 or more, another meta-GGA found no magnetic order in half, and typically differed by a factor of two in the rest."}, "caution": "The crystal's structure or ground state is in some doubt; see the notes after the results.", "values": {"log_moment_slope_with_log_volume": null, "hydrostatic_bulk_modulus_GPa": 106}, "structure": {"cell": {"a": 6.582}, "sites": [["La", "3c", 0, 0.5, 0.5], ["Ru", "3d", 0.5, 0, 0], ["Ga", "1b", 0.5, 0.5, 0.5], ["Ga", "8g", 0.2013, 0.2013, 0.2013]], "relaxed_in": "r²SCAN", "starting_structure": "a calculated one, made by putting other elements into a structure from the Materials Project or the Crystallography Open Database and relaxing it with the learned potential PET-OMat"}, "ground_state": {"method": "r²SCAN", "program": "dft", "energy_above_hull_meV_per_atom": 67, "magnetic_order": "ferromagnetic", "kind_of_order_is_decided_in_this_method": false}, "notes_on_the_results": {"notes": ["With 2% less and more volume (steps of 0.02 in ln V), and the shape and atoms relaxed, in the same magnetic order, the pressure changes by +2.22 and −2.03 GPa, which is a bulk modulus of 106 GPa.", "The moments are too weak for a slope, at 0.025 μB per atom. From the squeezed cell to the stretched one, the integral of the spin density's size is 0.019, 0.025 and 0.029 μB per atom.", "The remaining notes are on the crystal's structure and ground state.", "DFT often gives a metal weak moments that the real one lacks, so this one's may not be real."]}, "run_times": {"this_property": ["r²SCAN relaxation in a fixed cell, 3 runs (15 atoms, 500 k-points, spin-polarised, 3 steps): 33 to 37 s each on 16 vCPUs (AMD EPYC), summing to 1.7 min."]}}